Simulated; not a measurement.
{"formula": "Li4GaIrO6", "space_group": "C2", "property": "refractive index and optical absorption", "method": {"name": "r²SCAN by independent particles, moved to HSE06's gap, without excitons, local fields, phonons or spin–orbit coupling", "program": "dft", "known_error": "In our test on PbTe, whose gap spin–orbit coupling nearly closes, this method falsely made it a solar cell of 28% efficiency."}, "notes": ["Spin–orbit coupling, which is left out, may change the gap and this spectrum.", "The onsets share the error of HSE06's gap. In our one test on a magnet of a 4d or 5d metal HSE06's gap was about 2 eV wider than the measured one, and in 44 magnetic insulators of 3d metals it missed by 0.7 eV on average.", "The remaining notes are on the crystal's structure and ground state.", "The ground state's two gaps alone don't show whether spin–orbit coupling has inverted the bands.", "The magnetic orders were compared without spin–orbit coupling, which is strong on Ir, and can change which is lowest.", "r²SCAN can choose the wrong magnetic order, or give one to a crystal that really has none."], "caution": "Some of these results are doubtful; see the notes after them.", "values": {"refractive_index_at_long_wavelengths": 2.89, "electronic_permittivity": 8.72, "refractive_index_at_589_nm": 1.07, "refractive_index_at_589_nm_by_polarisation": {"along b": 0.18, "along a": 0.46, "perpendicular to the ab plane": 2.57}, "birefringence_at_long_wavelengths": 1.474, "birefringence_at_589_nm": 2.382, "abbe_number": null, "onset_of_direct_absorption_at_1_per_μm_eV": 1.44, "onset_above_band_gap_eV": 0.03, "onset_of_direct_absorption_at_10_per_μm_eV": 1.44, "direct_absorption_at_589_nm_per_μm": null, "efficiency_of_an_ideal_solar_cell_0.5_μm_thick_by_direct_absorption_percent": 31.3}, "structure": {"cell": {"a": 5.06, "b": 8.864, "c": 5.049, "beta": 109.32}, "sites": [["Li", "2a", 0, 0, 0], ["Li", "2a", 0, 0.3209, 0], ["Li", "2a", 0, 0.6687, 0], ["Li", "2b", 0, 0.1681, 0.5], ["Ga", "2b", 0, 0.8289, 0.5], ["Ir", "2b", 0, 0.4988, 0.5], ["O", "4c", 0.2255, 0.6638, 0.734], ["O", "4c", 0.2426, 0.4895, 0.2731], ["O", "4c", 0.2482, 0.8392, 0.2692]], "relaxed_in": "r²SCAN", "starting_structure": "a calculated one from the Open Quantum Materials Database"}, "ground_state": {"method": "r²SCAN", "program": "dft", "energy_above_hull_meV_per_atom": 25, "magnetic_order": "antiferromagnetic"}, "notes_on_the_results": {"notes": ["Spin–orbit coupling takes much of r²SCAN's gap, so this spectrum, which lacks it, may be far from the real one.", "Every transition is moved up by 1.28 eV, which makes the least direct gap 1.44 eV, as in HSE06. The band gap in HSE06 is 1.41 eV, and without phonons nothing is absorbed between the two.", "The transition across r²SCAN's least direct gap is weak: its Kane energy 2|p|²/m is 0.12 eV, as a mean over polarisations. No transition at that point up to 3.0 eV higher has a mean Kane energy of 1 eV. But absorption is strong just above that gap, so the transition across the least direct gap doesn't describe the edge.", "Some polarisation reaches 1 per μm at 1.44 eV, and at 1.94 eV all of them do, a spread of 0.50 eV. The first polarisation lies along b and the last perpendicular to the ab plane, 90° apart.", "Up to 8 eV, the mean ε₂, smoothed by 0.1 eV, has 5 peaks, of which the lowest in energy and the most prominent are 24 at 1.6 eV, 1.4 at 2.6 eV, 3.1 at 3.7 eV and 6.3 at 7.6 eV.", "Light of 589 nm lies above the direct gap, so the index there is the real part of a complex one, which we haven't tested and which can change fast with the wavelength. The mean index doesn't rise from 656 nm to 486, where it is 2.24 and 1.58, so it has no Abbe number.", "The mean indices, the absorption, its onsets and the efficiency are from n and k averaged over the three principal polarisations, whose permittivities are the eigenvalues of the complex tensor. The electronic permittivity is the mean of those eigenvalues in the static limit, and so needn't be the mean index squared. At 589 nm the three polarisations have indices of 0.18, 0.46 and 2.55, and coefficients 4πk/λ of 67, 53 and 19 per μm. The onsets that are given for single polarisations are for linear ones, which needn't be these. Where the polarisations differ much, a real film or powder can be far from their mean, depending on its grains' size and orientation. For the first polarisation, ε₁ is negative, and a flat face would reflect 94% of the light, so the coefficient says how fast light dies away inside the crystal, and not how much of a beam is absorbed. For the second polarisation, ε₁ is negative, and a flat face would reflect 78% of the light, so the coefficient says how fast light dies away inside the crystal, and not how much of a beam is absorbed. No mean absorption is given at that wavelength, since at least one polarisation both absorbs and has a negative ε₁, with a reflectance of over 90%, so its coefficient is no fair measure of its absorption. Strong transitions at lower photon energies push at least one polarisation's ε₁ near or below zero there. Local fields and those transitions' lifetimes would move and weaken that resonance, so the values at this wavelength are only rough.", "Sunlight (AM1.5G) offers 32.5 mA/cm² above the band gap of 1.41 eV, of which a film 500 nm thick on a mirror, with no reflection at its front, absorbs 30.6. With only the radiative loss of a perfect absorber with that gap, a film's efficiency would be 31.3%. That is as uncertain as the absorption near the edge.", "The shift exceeds the gap that it corrects, so the strength of the absorption near the edge is uncertain. Where that absorption is strong, the index is uncertain too, even at long wavelengths. In a magnet one shift for all transitions is crude, and those within an ion's own shell, which colour many such crystals, are missing. If p, d or f levels of Ir form a band edge, spin–orbit coupling mixes them, which can brighten a weak or forbidden transition, though not one that parity forbids, and can shrink the spread between polarisations.", "HSE06 can hold up moments and open a false gap in a compound of a 4d or 5d metal that is really a metal, as many ruthenates and molybdates are.", "The remaining notes are on the crystal's structure and ground state.", "Without a U, the gap in r²SCAN of a compound with moments on an open d shell can be several times too narrow.", "By the formula's charges, its Ir has four 5d electrons, and in an octahedron spin–orbit coupling usually leaves such an ion with no moment (J = 0). So the real crystal may well have no moments on Ir, and no order of them. In our tests K₂OsBr₆ and Ba₂YIrO₆ kept their moments even with the coupling, though both are really non-magnetic (Warzanowski et al., doi:10.1103/PhysRevB.108.125120, 2023; and Hammerath et al., arXiv:1707.06027, 2017)."]}, "run_times": {"this_property": ["HSE06 single point with band energies (24 atoms, 32 k-points, bands at 6 k-points, spin-polarised): 37 s on 16 vCPUs (AMD EPYC).", "r²SCAN single point with independent-particle optics (24 atoms, 500 k-points, 143 bands, k·p interpolation between the k-points, spin-polarised): 3.2 min on 16 vCPUs (Intel Xeon).", "r²SCAN single point with independent-particle optics (24 atoms, 500 k-points, 1 k-point for the optics, 37 empty bands, spin-polarised): 89 s on 16 vCPUs (Intel Xeon).", "Together these used 86 vCPU-minutes."]}}